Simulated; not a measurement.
{"formula": "Mo3Al", "space_group": "Pm-3n", "property": "relaxed structure and ground state", "method": {"name": "r²SCAN+D4", "program": "dft", "in_general": "The crystal is relaxed with density functional theory in a plane-wave PAW code, using r²SCAN+D4, with spin. That is r²SCAN, a meta-GGA functional, with the D4 correction for dispersion forces. DFT starts from a learned potential's guess (PET-MAD or PET-OMat) where that lies near the starting structure, and from the starting structure too where the guess goes far. A few collinear magnetic orders are tried wherever a moment survives, and the relaxation keeps the starting symmetry unless such an order lowers it. All this is at 0 K, for perfectly ordered crystals, without zero-point energy, spin–orbit coupling or a Hubbard U. D4 adds an attraction between pairs of atoms, whose strength goes by their elements, their numbers of neighbours and their estimated charges, and a term for triples. For many elements the pairs' strength can change abruptly with the number of neighbours, which put steps of up to 40 meV per atom in the energies of their measured crystals as we scaled the cells. Such steps turned up with Be, Na, Mg, K, Ca, Cr, Mn, Fe, Co, Ni, Rb, Sr, Tc, Ru, Pd, In, Sn, Cs, Ba, Eu, Re, Os, Tl and Pb, though seldom with some of them. Smaller ones, of up to about 7 meV per atom, also turned up with some of the other elements, most often Mo and W."}, "values": {"volume_Å3_per_atom": 15.01, "density_g_per_cm3": 8.71, "formation_energy_eV_per_atom": -0.263, "band_gap_eV": 0.0, "magnetic_order": "none"}, "structure": {"cell": {"a": 4.934}, "sites": [["Mo", "6c", 0.25, 0, 0.5], ["Al", "2a", 0, 0, 0]], "relaxed_in": "r²SCAN+D4", "starting_structure": "a calculated one from the Materials Project", "before_relaxation": {"space_group": "Pm-3n", "cell": {"a": 4.951}, "sites": [["Mo", "6c", 0.25, 0, 0.5], ["Al", "2a", 0, 0, 0]]}}, "notes_on_the_results": {"notes": ["Relaxed Mo₃Al: space group Pm-3n, 8 atoms in the primitive cell, 15.01 Å³ per atom, 8.71 g/cm³", "Neighbours: Mo has 10 Mo (2 at 2.47 and 8 at 3.02 Å) and 4 Al at 2.76 Å. Al has 12 Mo at 2.76 Å [icosahedron].", "Formation energy: −0.263 eV per atom, from bcc Mo (space group Im-3m) and fcc Al (space group Fm-3m).", "Magnetism: no moments. No lower state came from starting with parallel spins.", "Band gap (r²SCAN+D4): none, so it is a metal. The density of states at the Fermi level, averaged over about 0.1 eV, is 0.42 per eV per atom."]}, "run_times": {"this_calculation": ["r²SCAN+D4 single point, 5 runs (8 atoms): from 8 s (256 k-points, light settings) to 11 s (256 k-points, spin-polarised, light settings) on 4 vCPUs (Intel Xeon), summing to 48 s.", "r²SCAN+D4 relaxation (8 atoms, 500 k-points, 5 steps): 13 s on 4 vCPUs (Intel Xeon).", "r²SCAN+D4 single point with band energies (8 atoms, 500 k-points, bands at 100 k-points): 16 s on 4 vCPUs (Intel Xeon).", "Together these used 5.1 vCPU-minutes."]}}